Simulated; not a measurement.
{"material": "amorphous P₂Si₂O₉ on Ge", "family": "amorphous insulators on silicon, germanium and other cubic channels", "design": {"channel": "Ge", "host": "Si", "guest": "P", "share": 0.5, "nitrogen": 0}, "what": "one cell of amorphous P₂Si₂O₉", "formula": "O81P18Si18", "method": "Quenched from the melt with the learned potential PET-MAD, which also gave the vibrations, and relaxed with its cell in r²SCAN (our DFT code). The gap with vibrations is from one snapshot, so its difference from the gap at rest is noisy. A gap is at Γ. It passes over one filled level for every 20 anions, and up to as many empty ones that are spread over fewer than ten atoms. The optical permittivity is from r²SCAN in VASP.", "check_against_measurements": {"summary": "This method failed its check, against internal photoemission from one group on 12 channels and photoemission from seven groups on silicon. Between channels, a change in the insulator's conduction edge over the channel's valence edge was 0.68 eV off (root mean square), where 0.5 was allowed and predicting no change gives 0.70. A change of insulator was 0.69 eV off for electrons, against 0.64, and 0.87 for holes, against 0.92. Without silica, both were about twice as far off as predicting no change. Against internal photoemission, the conduction edges of insulators other than silica lay 0.5 eV too low on silicon, on average, and 0.5 eV too high on germanium. Barriers for holes were 0.7 eV too high on average, and Al₂O₃'s and HfO₂'s on silicon 0.9 to 2.3 eV too high. Nine of the alloy channels weren't compared, SiGe among them. The channel's gap, which the barrier for electrons subtracts, is unchecked, as are the density, the permittivity and the bonds.", "properties": {}}, "caveats": ["By our own rule, a cell is partly crystallised if its cations' strongest Bragg peak is over half a perfect crystal's. Glassy ones have 0.15 to 0.4 of it, and some lie between.", "The hybrid's gaps of these glasses can miss those of real films by about 2 eV either way. Silica's is 9.9 eV against a measured 8.9 (Afanas'ev and Stesmans, 2000)."], "quench_ps": 13.8, "partly_crystallised": false, "density_g_cm3": 1.865, "optical_permittivity_zz": 1.922, "gap_ev": {"r2scan": 5.113, "hse06": 6.215, "dielectric_dependent_pbe0": 9.853, "dielectric_dependent_pbe0_with_vibrations": 9.462}, "cations": {"P": {"anions_around": 4.0, "median_bond_angstrom": 1.573}, "Si": {"anions_around": 4.0, "median_bond_angstrom": 1.618}}, "largest_force_left_ev_angstrom": 0.033, "structure_from_learned_potential": {"lattice_angstrom": [[12.809, 0.0, 0.0], [0.0, 12.809, 0.0], [0.0, 0.0, 12.809]], "sites_fractional": [["O", 0.8662, 0.0434, 0.7198], ["O", 0.4318, 0.5879, 0.5899], ["O", 0.5858, 0.8564, 0.6504], ["O", 0.5502, 0.3045, 0.4076], ["Si", 0.8214, 0.8674, 0.9722], ["Si", 0.3908, 0.0811, 0.8362], ["P", 0.7804, 0.7408, 0.325], ["Si", 0.42, 0.6772, 0.3384], ["O", 0.9497, 0.5749, 0.2343], ["O", 0.6508, 0.7175, 0.7837], ["O", 0.8833, 0.9125, 0.8699], ["Si", 0.2027, 0.0242, 0.9261], ["O", 0.5267, 0.8913, 0.266], ["O", 0.8755, 0.76, 0.0101], ["P", 0.8113, 0.259, 0.9615], ["Si", 0.6899, 0.2085, 0.1447], ["P", 0.2434, 0.7844, 0.6061], ["O", 0.2172, 0.4609, 0.7809], ["O", 0.7175, 0.718, 0.5814], ["P", 0.5806, 0.952, 0.5756], ["O", 0.1413, 0.4019, 0.3919], ["P", 0.7891, 0.6341, 0.5256], ["O", 0.0976, 0.0722, 0.9735], ["P", 0.4157, 0.362, 0.9183], ["O", 0.2013, 0.1419, 0.401], ["O", 0.4556, 0.2968, 0.0146], ["P", 0.2459, 0.4075, 0.4327], ["O", 0.7287, 0.6401, 0.9622], ["O", 0.3319, 0.4658, 0.1459], ["O", 0.4271, 0.1443, 0.7273], ["O", 0.3337, 0.6402, 0.4237], ["O", 0.8915, 0.785, 0.3603], ["O", 0.7489, 0.2889, 0.0661], ["P", 0.0469, 0.897, 0.6111], ["O", 0.3476, 0.7862, 0.9095], ["O", 0.2915, 0.3411, 0.9241], ["O", 0.3935, 0.9582, 0.8074], ["O", 0.4634, 0.0007, 0.6021], ["O", 0.6529, 0.457, 0.3331], ["Si", 0.2945, 0.048, 0.1333], ["Si", 0.6529, 0.7277, 0.9105], ["Si", 0.4747, 0.1736, 0.0379], ["O", 0.1013, 0.3784, 0.9217], ["O", 0.0966, 0.9981, 0.6046], ["O", 0.5515, 0.9083, 0.4679], ["O", 0.0658, 0.249, 0.0763], ["O", 0.2922, 0.8448, 0.5235], ["O", 0.2273, 0.5164, 0.974], ["Si", 0.401, 0.4614, 0.25], ["O", 0.661, 0.0306, 0.5867], ["Si", 0.023, 0.3529, 0.02], ["P", 0.5983, 0.3631, 0.3039], ["O", 0.3374, 0.9641, 0.2166], ["O", 0.7016, 0.8419, 0.9395], ["O", 0.2713, 0.1122, 0.8622], ["O", 0.0186, 0.444, 0.1042], ["O", 0.973, 0.8736, 0.7069], ["O", 0.0716, 0.6337, 0.0846], ["Si", 0.4248, 0.7482, 0.0009], ["P", 0.9889, 0.5651, 0.1265], ["O", 0.4642, 0.3376, 0.8192], ["Si", 0.4159, 0.8654, 0.2085], ["O", 0.3704, 0.6483, 0.0555], ["Si", 0.8587, 0.0712, 0.0924], ["O", 0.5782, 0.107, 0.3801], ["O", 0.366, 0.7649, 0.2664], ["O", 0.896, 0.6371, 0.8554], ["O", 0.7054, 0.8309, 0.3654], ["Si", 0.307, 0.8649, 0.8226], ["O", 0.1964, 0.9211, 0.8525], ["O", 0.1826, 0.1001, 0.1607], ["O", 0.7654, 0.7167, 0.2159], ["Si", 0.3363, 0.5305, 0.0369], ["P", 0.8725, 0.9353, 0.7507], ["O", 0.3838, 0.1361, 0.1164], ["O", 0.7822, 0.5294, 0.5652], ["P", 0.3322, 0.5944, 0.537], ["O", 0.2442, 0.6611, 0.5931], ["O", 0.8553, 0.1456, 0.9881], ["O", 0.9098, 0.331, 0.9658], ["O", 0.7716, 0.1169, 0.1727], ["O", 0.4493, 0.5739, 0.273], ["Si", 0.6873, 0.7839, 0.6854], ["P", 0.206, 0.4291, 0.8888], ["O", 0.9755, 0.0758, 0.1397], ["P", 0.2883, 0.1869, 0.4552], ["P", 0.9707, 0.7548, 0.4512], ["P", 0.4306, 0.1151, 0.6135], ["O", 0.2935, 0.7985, 0.7165], ["O", 0.5863, 0.1596, 0.0928], ["O", 0.6591, 0.2738, 0.2495], ["O", 0.3369, 0.4191, 0.3514], ["P", 0.5158, 0.1895, 0.4247], ["O", 0.8855, 0.5688, 0.0466], ["O", 0.2776, 0.9881, 0.0226], ["Si", 0.579, 0.8378, 0.3669], ["O", 0.7827, 0.8609, 0.7124], ["O", 0.1225, 0.7993, 0.6267], ["O", 0.5268, 0.7245, 0.386], ["O", 0.5042, 0.1896, 0.5523], ["O", 0.4394, 0.8383, 0.0877], ["P", 0.8538, 0.6476, 0.9606], ["O", 0.396, 0.1817, 0.3909], ["O", 0.0706, 0.7124, 0.4212], ["O", 0.829, 0.9536, 0.0621], ["O", 0.426, 0.4765, 0.9613], ["O", 0.2703, 0.4874, 0.5226], ["O", 0.321, 0.127, 0.5631], ["O", 0.7481, 0.2645, 0.8681], ["Si", 0.0801, 0.1257, 0.0897], ["O", 0.2841, 0.3026, 0.4949], ["O", 0.9031, 0.6857, 0.5297], ["O", 0.7595, 0.6481, 0.4052], ["O", 0.9777, 0.8642, 0.5125], ["O", 0.4963, 0.3765, 0.2357], ["O", 0.5364, 0.7161, 0.9538], ["O", 0.4702, 0.1105, 0.9278]]}, "structure_after_r2scan": {"lattice_angstrom": [[12.387, 0.448, -0.322], [0.448, 13.087, 0.019], [-0.322, 0.019, 12.984]], "sites_fractional": [["O", 0.8497, 0.0303, 0.7269], ["O", 0.4322, 0.5355, 0.5475], ["O", 0.5872, 0.846, 0.6422], ["O", 0.5609, 0.3013, 0.4211], ["Si", 0.8226, 0.8784, 0.9705], ["Si", 0.4163, 0.078, 0.8347], ["P", 0.7789, 0.7158, 0.3374], ["Si", 0.4107, 0.6745, 0.3323], ["O", 0.9434, 0.5539, 0.2787], ["O", 0.6625, 0.7131, 0.7833], ["O", 0.8943, 0.8984, 0.8708], ["Si", 0.2157, 0.0346, 0.901], ["O", 0.5256, 0.8745, 0.2623], ["O", 0.8827, 0.7837, 0.0363], ["P", 0.778, 0.2926, 0.9694], ["Si", 0.6907, 0.2281, 0.1546], ["P", 0.2624, 0.7846, 0.6004], ["O", 0.1503, 0.492, 0.7854], ["O", 0.7302, 0.7032, 0.5879], ["P", 0.5814, 0.9381, 0.5647], ["O", 0.1156, 0.3946, 0.3844], ["P", 0.8019, 0.6143, 0.5362], ["O", 0.1053, 0.0892, 0.9397], ["P", 0.3723, 0.3525, 0.9086], ["O", 0.204, 0.1597, 0.4162], ["O", 0.4076, 0.2831, 0.0051], ["P", 0.2234, 0.4175, 0.418], ["O", 0.7664, 0.6513, 0.9611], ["O", 0.3345, 0.4694, 0.1316], ["O", 0.4656, 0.1324, 0.7317], ["O", 0.3218, 0.6503, 0.415], ["O", 0.8953, 0.7542, 0.3692], ["O", 0.7385, 0.3146, 0.083], ["P", 0.0465, 0.8865, 0.6092], ["O", 0.3616, 0.7864, 0.8977], ["O", 0.2439, 0.3619, 0.9173], ["O", 0.4214, 0.956, 0.8099], ["O", 0.4676, 0.0043, 0.5921], ["O", 0.6435, 0.457, 0.3501], ["Si", 0.2992, 0.044, 0.1155], ["Si", 0.6715, 0.7278, 0.9081], ["Si", 0.4708, 0.1742, 0.0373], ["O", 0.0606, 0.4321, 0.946], ["O", 0.08, 0.9868, 0.5856], ["O", 0.5377, 0.8977, 0.4611], ["O", 0.0583, 0.2575, 0.0473], ["O", 0.2941, 0.8396, 0.5112], ["O", 0.214, 0.5444, 0.9671], ["Si", 0.3879, 0.4638, 0.246], ["O", 0.6731, 0.0005, 0.57], ["Si", 0.9968, 0.3692, 0.0286], ["P", 0.5963, 0.3635, 0.3203], ["O", 0.3309, 0.9543, 0.1979], ["O", 0.7044, 0.8449, 0.9298], ["O", 0.29, 0.1155, 0.8446], ["O", 0.9819, 0.4264, 0.1354], ["O", 0.9852, 0.8723, 0.7114], ["O", 0.1053, 0.5712, 0.1598], ["Si", 0.4382, 0.7391, 0.9924], ["P", 0.9957, 0.5425, 0.1803], ["O", 0.4103, 0.3146, 0.8112], ["Si", 0.4132, 0.8536, 0.1978], ["O", 0.3864, 0.6392, 0.0366], ["Si", 0.8494, 0.0912, 0.0703], ["O", 0.5908, 0.1079, 0.3811], ["O", 0.3583, 0.7612, 0.2534], ["O", 0.9629, 0.6523, 0.9116], ["O", 0.7044, 0.8079, 0.3813], ["Si", 0.3297, 0.8711, 0.811], ["O", 0.2134, 0.9343, 0.8269], ["O", 0.1847, 0.1064, 0.1324], ["O", 0.7516, 0.6966, 0.2302], ["Si", 0.3335, 0.5323, 0.0241], ["P", 0.8751, 0.9239, 0.7535], ["O", 0.3961, 0.12, 0.1156], ["O", 0.7987, 0.5141, 0.5806], ["P", 0.3278, 0.5858, 0.5162], ["O", 0.2766, 0.6627, 0.5977], ["O", 0.8231, 0.1753, 0.9768], ["O", 0.8807, 0.3542, 0.9664], ["O", 0.7807, 0.1331, 0.1667], ["O", 0.4387, 0.5695, 0.273], ["Si", 0.6959, 0.7738, 0.6846], ["P", 0.1619, 0.4637, 0.8932], ["O", 0.9776, 0.083, 0.0968], ["P", 0.2944, 0.2073, 0.464], ["P", 0.9788, 0.7304, 0.4638], ["P", 0.4513, 0.1193, 0.617], ["O", 0.3264, 0.8095, 0.7029], ["O", 0.5827, 0.1902, 0.0987], ["O", 0.6666, 0.2794, 0.2652], ["O", 0.3062, 0.4331, 0.3333], ["P", 0.5302, 0.189, 0.4324], ["O", 0.9059, 0.6007, 0.0929], ["O", 0.2888, 0.9925, 0.002], ["Si", 0.5734, 0.8221, 0.368], ["O", 0.7929, 0.8453, 0.7132], ["O", 0.14, 0.7983, 0.6318], ["O", 0.5205, 0.7148, 0.3857], ["O", 0.5307, 0.1821, 0.5587], ["O", 0.4444, 0.8227, 0.0827], ["P", 0.8903, 0.6672, 0.9959], ["O", 0.4036, 0.1896, 0.4034], ["O", 0.0884, 0.6971, 0.4412], ["O", 0.8111, 0.9809, 0.0368], ["O", 0.4065, 0.4606, 0.9449], ["O", 0.2339, 0.5093, 0.4959], ["O", 0.3355, 0.1587, 0.5776], ["O", 0.6953, 0.3136, 0.8881], ["Si", 0.0806, 0.136, 0.0547], ["O", 0.2888, 0.3249, 0.4878], ["O", 0.9198, 0.658, 0.5378], ["O", 0.765, 0.6266, 0.4176], ["O", 0.9688, 0.8377, 0.5236], ["O", 0.4868, 0.3725, 0.2518], ["O", 0.5571, 0.7084, 0.9533], ["O", 0.4901, 0.1064, 0.9338]]}, "run_times": ["r²SCAN and HSE06 on the channel's crystal in our DFT code (8 atoms): 44 s on 16 vCPUs (Intel Xeon).", "melt, quench and vibrations of the glass with PET-MAD, 6 runs (117 atoms): 1,514 to 3,008 s each on 4 vCPUs (AMD EPYC, Intel Xeon).", "r²SCAN relaxation of the glass in our DFT code, 6 runs (117 atoms): 183 to 1,057 s each on 16 vCPUs (AMD EPYC).", "levels of the glass in our DFT code, once with HSE06 and twice with dielectric-dependent PBE0, 6 runs (117 atoms): 254 to 480 s each on 16 vCPUs (AMD EPYC).", "melt and quench of the insulator on the channel with PET-MAD, 10 runs (247 atoms): 1,294 to 3,708 s each on 16 vCPUs (AMD EPYC).", "r²SCAN relaxation of the stack in our DFT code, 10 runs (247 atoms): 324 to 929 s each on 16 vCPUs (AMD EPYC, Intel Xeon)."]}